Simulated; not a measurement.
{"formula": "C12H6Li2O4", "space_group": "P2_1/c", "property": "dielectric response", "method": {"name": "r²SCAN perturbation theory for the field, and r²SCAN+rVV10 finite displacements for the vibrations, at 0 K", "program": "dft"}, "notes": ["Harmonic stretches of bonds to H lie several per cent above the real ones.", "Any group that turns in the real crystal, and would add to the static permittivity, is held here in one orientation.", "The indices and the reflectance, at normal incidence, hold well below the gap and above the vibrations, and the polarisability is by Clausius and Mossotti's relation. A single permittivity is a mean over directions, and the single index and the reflectance follow from the mean electronic permittivity. The principal indices are listed lowest first, and the birefringence is their spread.", "Tensors have x along a and y in the plane of a and b, and a Born tensor is that of the atom at its site's listed position, with a row for each direction of the field. An element's sites are numbered in the structure's order.", "The listed frequencies are harmonic, at Γ and transverse, with each degenerate set given once. Stability away from Γ wasn't calculated.", "The remaining notes are on the crystal's structure and ground state.", "The gap in r²SCAN+rVV10 is typically 20 to 30% too narrow, by our tests."], "caution": "The crystal's structure or ground state is in some doubt; see the notes after the results.", "structure": {"cell": {"a": 10.192, "b": 5.347, "c": 8.355, "beta": 100.76}, "sites": [["Li", "4e", 0.014, 0.1144, 0.147], ["H", "4e", 0.2732, 0.1774, 0.208], ["H", "4e", 0.2979, 0.6449, 0.4416], ["H", "4e", 0.497, 0.0545, 0.1673], ["C", "4e", 0.1401, 0.611, 0.1127], ["C", "4e", 0.2713, 0.5258, 0.0759], ["C", "4e", 0.3281, 0.2032, 0.6391], ["C", "4e", 0.3415, 0.6792, 0.9892], ["C", "4e", 0.4533, 0.2288, 0.1177], ["C", "4e", 0.4711, 0.6146, 0.9668], ["O", "4e", 0.0776, 0.0351, 0.6913], ["O", "4e", 0.1005, 0.6716, 0.5683]], "relaxed_in": "r²SCAN+rVV10", "starting_structure": "a measured one from the Crystallography Open Database"}, "values": {"static_permittivity": 4.38, "electronic_permittivity": 3.18, "ionic_permittivity": 1.19, "refractive_index": 1.78, "principal_refractive_indices": [1.548, 1.766, 2.007], "birefringence": 0.459, "reflectance_below_the_gap": 0.079, "electronic_polarisability_Å3_per_formula_unit": 22.5, "static_permittivity_tensor": [[5.56, 0, -0.63], [0, 4.13, 0], [-0.63, 0, 3.44]], "electronic_permittivity_tensor": [[3.83, 0, -0.53], [0, 3.12, 0], [-0.53, 0, 2.59]], "born_charges_e": [{"site": "Li", "mean": 1.29, "tensor": [[1.59, 0.09, 0.04], [-0.13, 1.23, 0.02], [-0.17, -0.16, 1.06]]}, {"site": "H1", "mean": 0.12, "tensor": [[0.11, -0.06, 0.08], [-0.06, 0.11, 0.1], [0.09, 0.06, 0.14]]}, {"site": "H2", "mean": 0.13, "tensor": [[0.15, -0.04, -0.03], [-0.04, 0.06, -0.11], [0, -0.07, 0.18]]}, {"site": "H3", "mean": 0.11, "tensor": [[-0.01, 0.01, -0.01], [0.05, 0.08, 0.06], [0.05, -0.03, 0.25]]}, {"site": "C1", "mean": 2.14, "tensor": [[3.29, -0.39, -0.75], [-0.19, 2.18, -0.67], [-0.84, -0.62, 0.97]]}, {"site": "C2", "mean": -0.34, "tensor": [[-0.93, 0.15, 0.24], [0.04, 0.03, -0.09], [0.29, -0.12, -0.12]]}, {"site": "C3", "mean": -0.1, "tensor": [[-0.03, 0.19, 0.08], [-0.21, -0.11, 0.15], [-0.16, -0.03, -0.16]]}, {"site": "C4", "mean": -0.03, "tensor": [[0.07, 0.15, -0.07], [-0.25, -0.02, -0.03], [0.02, -0.14, -0.14]]}, {"site": "C5", "mean": -0.14, "tensor": [[-0.21, 0.06, 0], [-0.22, -0.03, -0.11], [0.11, -0.14, -0.18]]}, {"site": "C6", "mean": -0.02, "tensor": [[0.02, 0.08, -0.06], [0.26, -0.11, -0.01], [-0.15, 0.06, 0.03]]}, {"site": "O1", "mean": -1.6, "tensor": [[-2.27, 0.54, 0.66], [0.48, -1.38, -0.4], [0.71, -0.37, -1.15]]}, {"site": "O2", "mean": -1.57, "tensor": [[-1.78, -0.69, -0.18], [-0.61, -2.05, -0.2], [0.06, -0.32, -0.87]]}], "infrared_active_frequencies_cm-1": [76, 77, 101, 120, 134, 170, 176, 206, 232, 237, 264, 307, 311, 332, 361, 363, 375, 383, 412, 433, 439, 478, 485, 504, 513, 570, 577, 642, 643, 659, 659, 782, 784, 808, 812, 864, 865, 944, 946, 956, 959, 1006, 1007, 1118, 1119, 1167, 1167, 1239, 1242, 1287, 1292, 1350, 1354, 1382, 1391, 1417, 1417, 1522, 1527, 1582, 1587, 1624, 1626, 3179, 3179, 3186, 3186, 3206, 3206], "permittivity_that_each_adds": [0.01, 0.01, 0.02, 0.0, 0.0, 0.03, 0.01, 0.0, 0.0, 0.0, 0.02, 0.01, 0.0, 0.03, 0.07, 0.02, 0.12, 0.22, 0.07, 0.0, 0.02, 0.05, 0.18, 0.0, 0.01, 0.02, 0.01, 0.0, 0.0, 0.0, 0.0, 0.0, 0.02, 0.02, 0.01, 0.0, 0.0, 0.0, 0.0, 0.0, 0.0, 0.0, 0.0, 0.0, 0.0, 0.0, 0.0, 0.0, 0.0, 0.0, 0.0, 0.0, 0.0, 0.1, 0.0, 0.01, 0.01, 0.0, 0.0, 0.01, 0.03, 0.0, 0.0, 0.0, 0.0, 0.0, 0.0, 0.0, 0.0], "other_optical_frequencies_cm-1": [107, 124, 126, 133, 162, 184, 189, 191, 221, 236, 238, 247, 275, 305, 343, 357, 409, 417, 425, 427, 439, 499, 507, 510, 535, 535, 558, 560, 668, 672, 767, 781, 799, 800, 803, 805, 854, 860, 874, 880, 951, 952, 980, 985, 1000, 1003, 1130, 1133, 1170, 1172, 1262, 1262, 1401, 1414, 1420, 1425, 1426, 1438, 1499, 1503, 1550, 1576, 1602, 1614, 1653, 1654, 3179, 3179, 3186, 3186, 3207, 3208], "highest_polar_longitudinal_frequency_cm-1": 3206}, "ground_state": {"method": "r²SCAN+rVV10", "program": "dft", "energy_above_hull_meV_per_atom": 140, "magnetic_order": "none"}, "notes_on_the_results": {"notes": ["Of the 1.19 that the ions add to the mean permittivity, 0.22 comes from the vibration at 383 cm⁻¹ (kinetic energy 61% Li, 27% C and 10% O), 0.18 from that at 485 cm⁻¹ (41% O, 36% Li and 20% C) and 0.12 from that at 375 cm⁻¹ (66% Li, 19% O and 14% C). The polar vibrations' mean frequency, weighted by what each adds and taken over inverse squares, is 408 cm⁻¹. That leaves out those under 170 cm⁻¹, which together add only 0.04.", "The lowest optical vibration's kinetic energy is 48% C and 44% O, and the highest one's 92% H.", "The structure's symmetry forbids piezoelectricity.", "The remaining notes are on the crystal's structure and ground state.", "Its volume ends 5% smaller than in the measured structure from which it began."], "on_the_method": {"known_error": "In our tests against measurements, in r²SCAN, electronic permittivities of main-group and closed-shell compounds were typically 4% too high (65 crystals), and static ones under 20 were 4% off (85, mostly measured at room temperature), but no tested crystal was molecular or hydrogen-bonded."}}, "run_times": {"this_property": ["r²SCAN+rVV10 finite-difference Γ-point phonons with their ground state (48 atoms, 36 k-points): 10 min on 16 vCPUs (Intel Xeon).", "r²SCAN DFPT permittivity and Born charges with their ground state (48 atoms, 36 k-points, further k-points of its own for the field's response): 30 s on 16 vCPUs (AMD EPYC).", "Together these used 2.9 vCPU-hours."]}}